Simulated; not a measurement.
{"formula": "CoTaO4", "space_group": "P2/c", "property": "refractive index and optical absorption", "method": {"name": "r²SCAN+U by independent particles, moved to HSE06's gap, without excitons, local fields, phonons or spin–orbit coupling", "program": "dft"}, "notes": ["The onsets share the error of HSE06's gap. In our tests on eight compounds of Cr, Fe, Co or Ni without moments, HSE06's gap was always wider than the measured one, by 0.5 to 2.3 eV, about as much as it lay above plain r²SCAN's.", "Coordinates of k are in the reciprocal axes of the conventional cell.", "The remaining notes are on the crystal's structure and ground state.", "In a compound of low-spin Fe, Co or Ni without moments, the gap in r²SCAN+U can be too wide as well as too narrow."], "caution": "Some of these results are doubtful; see the notes after them.", "values": {"refractive_index_at_long_wavelengths": 2.37, "electronic_permittivity": 5.64, "refractive_index_at_589_nm": 2.48, "refractive_index_at_589_nm_by_polarisation": {"along b": 2.43, "at 37° from a": 2.46, "at 39° from c": 2.54}, "birefringence_at_long_wavelengths": 0.096, "birefringence_at_589_nm": 0.114, "abbe_number": 17, "onset_of_direct_absorption_at_1_per_μm_eV": 3.5, "onset_above_band_gap_eV": 0.27, "onset_of_direct_absorption_at_10_per_μm_eV": 3.81, "direct_absorption_at_589_nm_per_μm": 0, "efficiency_of_an_ideal_solar_cell_0.5_μm_thick_by_direct_absorption_percent": 1.3}, "structure": {"cell": {"a": 4.483, "b": 5.458, "c": 4.928, "beta": 91.62}, "sites": [["Co", "2e", 0, 0.1404, 0.25], ["Ta", "2f", 0.5, 0.6779, 0.25], ["O", "4g", 0.2237, 0.1092, 0.9267], ["O", "4g", 0.2668, 0.3832, 0.4144]], "relaxed_in": "r²SCAN+U (U = 2.3 eV on Co)", "starting_structure": "a calculated one from the Open Quantum Materials Database"}, "ground_state": {"method": "r²SCAN+U", "program": "dft", "energy_above_hull_meV_per_atom": 60, "magnetic_order": "none"}, "notes_on_the_results": {"notes": ["The shift to HSE06's gap, of 1.26 eV, is probably set by d or f levels. It would then be false for the other transitions, and this spectrum far from the real one.", "Every transition is moved up by 1.26 eV, which makes the least direct gap 3.32 eV, as in HSE06. The band gap in HSE06 is 3.22 eV, and without phonons nothing is absorbed between the two.", "The transition across r²SCAN+U's least direct gap, at the zone-boundary point k = (0.5, 0.5, 0), is forbidden or nearly so: its Kane energy 2|p|²/m is under 0.01 eV. The first transition at that point whose mean Kane energy is 1 eV or more lies 1.90 eV higher.", "Some polarisation reaches 1 per μm at 3.47 eV, and at 3.76 eV all of them do, a spread of 0.29 eV. The first polarisation lies at 23° from a and the last at 32° from c, 79° apart.", "Up to 10 eV, the mean ε₂, smoothed by 0.1 eV, has a peak of 8.3 at 6.9 eV.", "If this gap lies between the filled and the empty d levels of Co, HSE06 may overstate it, since in pyrite it sets such levels over 1 eV farther apart than GW does (Zhang and Jiang, 2021, Front. Chem. 9, 747972). The onsets would then be too high, and the index too low."], "on_the_method": {"known_error": "In our test on pyrite, in which so large a shift was set by d levels, this method put the edge of absorption over 1 eV too high."}}, "run_times": {"this_property": ["HSE06 single point with band energies (12 atoms, 90 k-points, bands at 8 k-points): 14 s on 16 vCPUs (AMD EPYC).", "r²SCAN+U single point with independent-particle optics (12 atoms, 300 k-points, 150-point k-mesh for the optics, 104 bands, k·p interpolation between the k-points): 71 s on 4 vCPUs (AMD EPYC).", "r²SCAN+U single point with independent-particle optics (12 atoms, 300 k-points, 1 k-point for the optics, 37 empty bands): 33 s on 4 vCPUs (AMD EPYC).", "Together these used 11 vCPU-minutes."]}}